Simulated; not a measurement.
{"formula": "Rh2Ga3", "space_group": "I4/mmm", "property": "electric field gradients and quadrupole couplings", "method": {"name": "r²SCAN", "program": "dft", "known_error": "In our tests on 74 crystals, 83 quadrupole couplings of various elements lay typically 10% from the measured ones, and within 25% four times in five, though small ones can be far off."}, "notes": ["The gradients are for atoms at rest. Vzz is the tensor's principal value of largest size. A coupling is the size of eQVzz/h, for the isotope's tabulated quadrupole moment Q (Stone, IAEA, INDC(NDS)-0833, 2021). A site's number counts its element's sites in the structure's order."], "caution": "Some of these results are doubtful; see the notes after them.", "structure": {"cell": {"a": 3.157, "c": 14.064}, "sites": [["Rh", "4e", 0, 0, 0.3954], ["Ga", "2a", 0, 0, 0], ["Ga", "4e", 0, 0, 0.1966]], "relaxed_in": "r²SCAN", "starting_structure": "a calculated one from the Alexandria database"}, "values": {"sites": {"Rh": {"Vzz_1e21_V_per_m2": -4.97, "asymmetry": 0.0}, "Ga1": {"Vzz_1e21_V_per_m2": 0.82, "asymmetry": 0.0, "Vzz_axis": "along c (towards a neighbouring Ga)", "isotope": "69Ga", "quadrupole_coupling_size_MHz": 3.38, "highest_NQR_line_MHz": 1.69}, "Ga2": {"Vzz_1e21_V_per_m2": -2.39, "asymmetry": 0.0, "Vzz_axis": "along c (along its bonds to Ga and Rh)", "isotope": "69Ga", "quadrupole_coupling_size_MHz": 9.87, "highest_NQR_line_MHz": 4.93}}}, "ground_state": {"method": "r²SCAN", "program": "dft", "energy_above_hull_meV_per_atom": 103, "magnetic_order": "none"}, "notes_on_the_results": {"notes": ["By Löwdin's projections, Ga1's p orbital along the axis of Vzz holds 0.68 electrons, and the two across it 0.73 each on average; Ga2's p orbital along the axis of Vzz holds 0.76 electrons, and the two across it 0.67 each on average. These counts move charge from anions to cations, so they compare only between sites with like neighbours, and to about 0.03 electron. In our tests an imbalance of under 0.2 electron followed the gradient poorly.", "At Rh, a coarser mesh of k-points may change the gradient by up to a quarter, or by 0.04 × 10²¹ V/m² where it is small."]}, "run_times": {"this_property": ["r²SCAN single point with electric field gradients (5 atoms, 6,561 k-points): 10 s on 16 vCPUs (Intel Xeon).", "r²SCAN single point with electric field gradients (5 atoms, 2,700 k-points): 20 s on 4 vCPUs (AMD EPYC).", "r²SCAN single point (5 atoms, 1,600 k-points): 11 s on 4 vCPUs (AMD EPYC).", "Together these used 4.7 vCPU-minutes."]}}